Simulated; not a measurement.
{"formula": "Fr2TlInBr6", "space_group": "Fm-3m", "property": "spin–orbit splittings at the band edges", "method": {"name": "r²SCAN with spin–orbit coupling", "program": "dft", "known_error": "In our tests on 11 semiconductors with no atom heavier than tellurium, r²SCAN's split-off energies were typically 5% under the measured ones (in Carrier and Wei, arXiv:cond-mat/0403409), while its gaps are usually too narrow, and its spin splittings have had only one test against measurement (Sakano et al., arXiv:1205.3005)."}, "notes": ["The bands, and so the gap, were made self-consistent with spin–orbit coupling, with no atom moved.", "The crystal has an inversion, which with time reversal keeps every level twofold, so no band's spins are split.", "The remaining notes are on the crystal's structure and ground state.", "Nearly all the compounds of Fr from which the hull is built are copies of like elements' compounds, so a missing competing phase is likelier than usual.", "Without spin–orbit coupling, the gap in r²SCAN+rVV10 of a halide of Tl or Pb is typically about 10% too narrow."], "values": {"r²SCAN_gap_without_the_coupling_eV": 1.96, "r²SCAN_gap_with_the_coupling_eV": 1.88, "valence_top_at": "X", "conduction_bottom_at": "L", "valence_spin_splitting_meV": 0, "valence_spin_splitting_coefficient_α_eV_Å": 0, "conduction_spin_splitting_meV": 0, "conduction_spin_splitting_coefficient_α_eV_Å": 0}, "structure": {"cell": {"a": 11.527}, "sites": [["Fr", "8c", 0.25, 0.25, 0.25], ["Tl", "4a", 0, 0, 0], ["In", "4b", 0.5, 0.5, 0.5], ["Br", "24e", 0.2678, 0, 0]], "relaxed_in": "r²SCAN+rVV10", "starting_structure": "a guess, made by putting other elements into another crystal's structure, with its cell estimated from like compounds, by learned potentials and a fit to DFT's volumes"}, "ground_state": {"method": "r²SCAN+rVV10", "program": "dft", "energy_above_hull_meV_per_atom": 13, "magnetic_order": "none"}, "notes_on_the_results": {"notes": ["Without the coupling, neither edge is a threefold level that lies clear of the other bands, so no split-off energy is given."]}, "run_times": {"this_property": ["r²SCAN single point, 2 runs (10 atoms): 5 s (3×3×3 k-mesh) and 8 s (5×5×5 k-mesh) on 4 vCPUs (AMD EPYC).", "r²SCAN single point with band energies, 3 runs (10 atoms, 3×3×3 k-mesh): from 11 s (bands at 22 k-points) to 17 s (bands at 45 k-points) on 4 vCPUs (AMD EPYC), summing to 42 s.", "r²SCAN+SOC single point with band energies (10 atoms, 3×3×3 k-mesh, with a search for the band edges over many further k-points): 99 s on 16 vCPUs (Intel Xeon).", "Together these used 30 vCPU-minutes."]}}